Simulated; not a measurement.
{"formula": "LaVO4", "space_group": "P2_1/c", "property": "an insulator's quasiparticle gap, as photoemission measures it", "method": {"name": "G₀W₀, starting from the crystal as relaxed in r²SCAN", "program": "dft", "settings": {"start": "r²SCAN"}, "as_run": ["G₀W₀ from r²SCAN, by the DFT code, on the structure that r²SCAN relaxed in the DFT code, with the screening's full dependence on frequency and without spin–orbit coupling or phonons. G₀W₀'s gap includes the effect of the self-energy's off-diagonal terms."], "by_quantity": ["band gap, least direct gap: G₀W₀ from r²SCAN"], "in_general": "One step of many-body perturbation theory corrects a starting functional's band edges for screened exchange and correlation. Excitons, phonons and spin–orbit coupling, which usually lower absorption edges, are left out. Started from r²SCAN it averaged 0.1 eV above 24 simple solids' measured gaps, and started from HSE06 0.3, scattering by 0.2. Those tests extrapolated the basis, where this calculation takes the DFT code's correction for it, and their errors needn't hold where compact d or f levels form a band edge. None of these tests had the self-energy's off-diagonal terms. The DFT code calculates the quasiparticle levels. Our own scripts extrapolate them in k-points, apply the DFT code's correction for the incomplete basis and the effect of its off-diagonal terms, interpolate the corrections onto the crystal's denser bands, and for heavy atoms may estimate spin–orbit coupling from its effect in r²SCAN."}, "caution": "Some of these results are doubtful; see the notes after them.", "structure": {"cell": {"a": 6.724, "b": 7.29, "c": 8.4, "beta": 125.73}, "sites": [["La", "4e", 0.1756, 0.1564, 0.2781], ["V", "4e", 0.3138, 0.6649, 0.1988], ["O", "4e", 0.1116, 0.6562, 0.6141], ["O", "4e", 0.1814, 0.0016, 0.7541], ["O", "4e", 0.3424, 0.6054, 0.0181], ["O", "4e", 0.391, 0.2202, 0.1183]], "relaxed_in": "r²SCAN", "starting_structure": "a measured one from the Crystallography Open Database"}, "values": {"band_gap_by_G₀W₀_from_r²SCAN_in_eV": 5.49, "least_direct_gap_by_G₀W₀_from_r²SCAN_in_eV": 5.59, "excess_of_the_least_direct_gap_over_the_band_gap_by_G₀W₀_from_r²SCAN_in_eV": 0.1}, "notes_on_the_results": {"notes": ["G₀W₀ from r²SCAN, by the DFT code, on the structure that r²SCAN relaxed in the DFT code, with the screening's full dependence on frequency and without spin–orbit coupling or phonons. G₀W₀'s gap includes the effect of the self-energy's off-diagonal terms.", "Band gap by G₀W₀: 5.49 eV, indirect, from the zone-boundary point k = (0.5, 0, 0) to a point near k = (0.33, 0.33, 0.07). The least direct gap is 5.59 eV, at a point near k = (0.33, 0.11, 0.13). Here k is in the reciprocal axes of the conventional cell.", "In r²SCAN, G₀W₀'s two edge states lie 3.94 eV apart. The quasiparticles' weights Z are 0.75 at the top and 0.75 at the bottom.", "Convergence: 20 k-points, with the screening and the empty bands cut off at 100 eV, give an unconverged 5.84 eV between the two states that form the edges once the basis is corrected, but before the bands mix. Extrapolating the mesh, from 8 and 20 points, changes that by −0.01 eV. The DFT code's own correction for the incomplete basis, taken from two further runs on that finer mesh, one without it and one with it and with the program's own choice of bands and screening cutoff, changes it by −0.32 eV. The self-energy's off-diagonal terms, which let the bands mix, are from one more run on that mesh, with more bands, and change the gap by −0.02 eV. An edge lies between the mesh's points, where the correction is interpolated. The numerical error is about ±0.26 eV, mostly from the basis. That error's share from the basis isn't measured for this crystal, but is taken as 40% of the correction, and at least 0.25 eV. That of the mixing is taken as 1% of the gap.", "r²SCAN can mix the empty f levels of La with the d levels, which the off-diagonal terms can undo. The weights Z, the gaps between the same states and any remark on the bands' order are for the states before they mix. The compact d and f levels of La and V converge very slowly with the basis in GW, so where they form a band edge, the gap rests on the DFT code's correction for that basis, and may be off by a few tenths of an eV. But its accuracy isn't established for V, where the error may be larger. Spin–orbit coupling changes r²SCAN's gap by under 0.02 eV.", "The self-energy's off-diagonal terms, which G₀W₀ usually leaves out, are included here. They change its band gap by −0.02 eV, and that figure may be off by an amount that isn't measured for this crystal."], "on_the_method": {"caveats": ["r²SCAN can mix the empty f levels of La with the d levels, which the off-diagonal terms can undo. The weights Z, the gaps between the same states and any remark on the bands' order are for the states before they mix. The compact d and f levels of La and V converge very slowly with the basis in GW, so where they form a band edge, the gap rests on the DFT code's correction for that basis, and may be off by a few tenths of an eV. But its accuracy isn't established for V, where the error may be larger.", "The self-energy's off-diagonal terms, which G₀W₀ usually leaves out, are included here. They change its band gap by −0.02 eV, and that figure may be off by an amount that isn't measured for this crystal.", "An edge lies between the mesh's points, where the correction is interpolated. The numerical error is about ±0.26 eV, mostly from the basis. That error's share from the basis isn't measured for this crystal, but is taken as 40% of the correction, and at least 0.25 eV. That of the mixing is taken as 1% of the gap."], "uncertainty_of_the_calculation": {"band gap": "0.26 eV"}}}, "run_times": {"this_calculation": ["G₀W₀@r²SCAN quasiparticle energies with their ground state (24 atoms, 8 k-points, 855 bands, 100 eV screening cutoff): 62 s on 4 vCPUs (AMD EPYC).", "G₀W₀@r²SCAN quasiparticle energies with their ground state (24 atoms, 20 k-points, 855 bands, 100 eV screening cutoff): 75 s on 16 vCPUs (AMD EPYC).", "G₀W₀@r²SCAN quasiparticle energies without the basis correction, with their ground state (24 atoms, 20 k-points, 855 bands, 100 eV screening cutoff): 2.3 min on 16 vCPUs (Intel Xeon).", "G₀W₀@r²SCAN quasiparticle energies with the basis correction, with their ground state (24 atoms, 20 k-points, 610 bands, 101 eV screening cutoff): 2.4 min on 16 vCPUs (Intel Xeon).", "G₀W₀@r²SCAN quasiparticle energies with the basis correction and off-diagonal terms, with their ground state (24 atoms, 20 k-points, 748 bands, 101 eV screening cutoff): 4.6 min on 16 vCPUs (Intel Xeon).", "r²SCAN single point with band energies, 2 runs (24 atoms, 36 k-points): 12 s (bands at 7 k-points) and 15 s (bands at 2 k-points) on 4 vCPUs (AMD EPYC).", "r²SCAN+SOC single point with band energies (24 atoms, 36 k-points, with a search for the band edges over many further k-points): 32 s on 16 vCPUs (AMD EPYC).", "Together these used 3.0 vCPU-hours."]}}